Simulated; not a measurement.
{"formula": "ScInS2", "space_group": "R-3m", "property": "point defect", "of": {"defect": "N on S's site"}, "method": {"name": "HSE06 supercell at one k-point, with the atoms held where r²SCAN left them after a search in PBEsol, and corrected for its size", "program": "VASP 6.6.1, with our DFT code for the band gap and the permittivities, and pydefect 0.10.1 for the correction"}, "notes": ["Charges from +1 to −1 were calculated, in a supercell of 48 atoms whose images lie 10.8 Å apart. There, at one mean-value k-point, away from Γ, VASP relaxed ten defect structures with PBEsol, and then, with r²SCAN, the best at each charge that the defect held. A relaxation stops, often at its first step in the second functional, once it is predicted to gain under 4 meV more in the first or 8 meV in the second, and that gain is counted. One that runs out of steps may have up to 50 meV left. The size correction (after Kumagai and Oba) uses a static permittivity of 44 to 119 by axis.", "Only the nearest neighbours are listed, so longer bonds may be left out.", "A shallow level's depth isn't the hybrid's own, since the model takes its mass and permittivity from the study in r²SCAN."], "caution": "Some of these results are doubtful; see the notes after them.", "values": {"host_band_gap_eV": 0.83, "stable_charges": [0, -1], "transition_levels": [{"charges": "0/-1", "above_valence_band_eV": 0.0, "below_conduction_band_eV": 0.83, "kind": "shallow acceptor"}]}, "structure": {"cell": {"a": 3.753, "c": 22.289}, "sites": [["Sc", "3a", 0, 0, 0], ["In", "3b", 0, 0, 0.5], ["S", "6c", 0, 0, 0.2691]], "relaxed_in": "r²SCAN", "starting_structure": "a calculated one from the Alexandria database"}, "ground_state": {"method": "r²SCAN", "program": "our DFT code", "energy_above_hull_meV_per_atom": 49, "magnetic_order": "none"}, "notes_on_the_results": {"notes": ["VASP then ran HSE06 on two of the defect's structures and on the perfect cell, with the atoms held. Those are the states that were stable in r²SCAN or might become so, and the hybrid hasn't tested any other charge. The valence-band top is the perfect cell's highest level, moved by r²SCAN's step from its k-point to the true top, and the gap of 0.8 eV is HSE06's by our DFT code.", "As the Fermi level rises through the gap, the defect's charge goes from 0 to −1. (0/−1) is shallow: no deeper state of its hole was found, and a hydrogen-like model with a calculated band mass of 0.31 free-electron masses binds it by under 0.01 eV. No positive state was found to be stable in the gap.", "Counting from the valence-band top, the study from r²SCAN's energies, in the same gap, has (0/−1) shallow, under 0.01 eV from the valence-band top by a hydrogen-like model.", "At a charge of −1, it has 3 Sc at 2.08 Å and 1 In at 2.35 Å, where S had 3 Sc at 2.60 Å and 3 In at 3.15 Å (of which 2 In are now 3.98 Å away), and lies 0.7 Å off the site, and one In atom has moved 1.3 Å towards the defect's site.", "In HSE06 some of the charge is in a band at a charge of 0, so that state is left out.", "These further numbers aren't settled. A state at a charge of 0 isn't counted, since some of the charge is in a band. If it is counted, then by HSE06's own states, at 0 and −1, (0/−1) lies 0.35 eV inside the valence band. The energy of so spread a hole depends on the cell. At its one k-point, the perfect crystal's highest filled level lies 0.56 eV below the valence-band top, and the hole gains up to 0.12 eV by exchange with itself.", "The remaining notes are on the crystal's structure and ground state.", "Another structure of this formula, one built by analogy with a form of TlScS₂, in space group P6_3/mmc, lies 7 meV per atom below the crystal.", "At its size, the gap in r²SCAN is typically 20 to 40% too narrow, by our tests, and can be under half the real one."], "on_the_method": {"known_error": "Only two deep acceptors' levels were checked, which were 0.06 and 0.13 eV deeper than measured."}}, "run_times": {"this_property": ["Our DFT code, r²SCAN single point, 2 runs (4 atoms): 4 s (100 k-points) and 4 s (400 k-points) on 4 vCPUs (Intel Xeon).", "Our DFT code, HSE06 single point with band energies (4 atoms, 196 k-points, bands at 2 k-points): 23 s on 16 vCPUs (Intel Xeon).", "Our DFT code, r²SCAN single point with band energies (4 atoms, 256 k-points, bands at 4 k-points): 4 s on 4 vCPUs (Intel Xeon).", "Our DFT code, r²SCAN DFPT Γ-point phonons, permittivity and Born charges with their ground state (4 atoms, 196 k-points, further k-points of its own for the field's response): 45 s on 4 vCPUs (Intel Xeon).", "Our DFT code, r²SCAN DFPT Γ-point phonons with their ground state (4 atoms, 722 k-points): 26 s on 16 vCPUs (Intel Xeon).", "pydefect, finite-size charge corrections, 9 runs: 2 to 3 s each on 4 vCPUs, summing to 20 s.", "Its runs, timed or not, include those on the perfect crystal, and the semilocal search for the defect's structures."]}}